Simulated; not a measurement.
{"formula": "Cs2CdCrCl6", "space_group": "I4/mmm", "property": "refractive index and optical absorption", "method": {"name": "r²SCAN+U+rVV10 by independent particles, moved to HSE06's gap, without excitons, local fields, phonons or spin–orbit coupling", "program": "dft", "known_error": "We have no test on magnets, and in our tests on 54 other crystals with direct gaps over 1.2 eV, it missed the refractive index measured below the gap by 3% on average."}, "notes": ["The onsets share the error of HSE06's gap. In our tests on 44 magnetic insulators of 3d metals, HSE06 missed the measured gap, mostly an edge of absorption, by 0.7 eV on average, and was usually too wide.", "Coordinates of k are in the reciprocal axes of the conventional cell.", "The remaining notes are on the crystal's structure and ground state.", "In our tests on five chlorides and bromides, the gap in r²SCAN with a U was up to 1.5 eV too narrow.", "r²SCAN+U+rVV10 can choose the wrong magnetic order, or give one to a crystal that really has none.", "With a U, an order of the d orbitals can distort a crystal far more than it really does."], "caution": "Some of these results are doubtful; see the notes after them.", "structure": {"cell": {"a": 7.211, "c": 10.519}, "sites": [["Cs", "4d", 0, 0.5, 0.25], ["Cd", "2a", 0, 0, 0], ["Cr", "2b", 0, 0, 0.5], ["Cl", "4e", 0, 0, 0.2383], ["Cl", "8h", 0.2638, 0.2638, 0]], "relaxed_in": "r²SCAN+U+rVV10 (U = 1 eV on Cr)", "starting_structure": "a calculated one from the Alexandria database"}, "values": {"refractive_index_at_long_wavelengths": 1.83, "electronic_permittivity": 3.33, "refractive_index_at_589_nm": 1.92, "refractive_index_at_589_nm_by_polarisation": {"across c": 1.85, "along c": 2.05}, "birefringence_at_long_wavelengths": 0.086, "birefringence_at_589_nm": 0.196, "abbe_number": null, "onset_of_direct_absorption_at_1_per_μm_eV": 2.52, "onset_above_band_gap_eV": 0.36, "onset_of_direct_absorption_at_10_per_μm_eV": 2.9, "direct_absorption_at_589_nm_per_μm": 0, "efficiency_of_an_ideal_solar_cell_0.5_μm_thick_by_direct_absorption_percent": 9.9}, "ground_state": {"method": "r²SCAN+U+rVV10", "program": "dft", "energy_above_hull_meV_per_atom": 7, "magnetic_order": "ferromagnetic"}, "notes_on_the_results": {"notes": ["Every transition is moved up by 1.45 eV, which makes the least direct gap 2.52 eV, as in HSE06. The band gap in HSE06 is 2.16 eV, and without phonons nothing is absorbed between the two.", "The transition across r²SCAN+U+rVV10's least direct gap, at the zone-boundary point k = (0.5, 0.5, 0.5), is weak: its Kane energy 2|p|²/m is 0.91 eV, as a mean over polarisations (0.00 across c and 2.7 along c). No transition at that point up to 3.0 eV higher has a mean Kane energy of 1 eV.", "Some polarisation reaches 1 per μm at 2.52 eV, and at 2.79 eV all of them do, a spread of 0.27 eV. By axis, it is first reached at 2.79 eV across c and 2.52 eV along c.", "Up to 10 eV, the mean ε₂, smoothed by 0.1 eV, has peaks of 1.6 at 3.0 eV, 1.1 at 5.4 eV and 1.9 at 6.6 eV.", "The mean index rises by 0.2709 from 656 to 486 nm, for an Abbe number of 3.4, which doesn't count, since the crystal absorbs at or near those wavelengths.", "Sunlight (AM1.5G) offers 11.3 mA/cm² above the band gap of 2.16 eV, of which a film 500 nm thick on a mirror, with no reflection at its front, absorbs 5.8 by direct transitions. With only the radiative loss of a perfect absorber with that gap, a film's efficiency would be 9.9%. With so indirect a gap a real film also absorbs with a phonon's help, as silicon does, and could be far more efficient. That is as uncertain as the absorption near the edge.", "The shift exceeds the gap that it corrects, so the strength of the absorption near the edge is uncertain. Where that absorption is strong, the index is uncertain too, even at long wavelengths. In a magnet one shift for all transitions is crude, and those within an ion's own shell, which colour many such crystals, are missing.", "The remaining notes are on the crystal's structure and ground state.", "The crystal's relaxation began in space group Fm-3m with 10 atoms in the primitive cell, and didn't keep that symmetry.", "The gap depends on the magnetic order: on the k-points of the final runs in r²SCAN+U+rVV10, an order with opposed spins at +6.3 meV per Cr has a gap about 0.4 eV wider than the given order's."]}, "run_times": {"this_property": ["HSE06 single point with band energies (10 atoms, 3×3×3 k-mesh, bands at 4 k-points, spin-polarised): 12 s on 16 vCPUs (AMD EPYC).", "r²SCAN+U+rVV10 single point with independent-particle optics (10 atoms, 256 k-points, 104 bands, k·p interpolation between the k-points, spin-polarised): 55 s on 16 vCPUs (Intel Xeon).", "r²SCAN+U+rVV10 single point with independent-particle optics (10 atoms, 256 k-points, 1 k-point for the optics, 21 empty bands, spin-polarised): 14 s on 16 vCPUs (AMD EPYC).", "Together these used 22 vCPU-minutes."]}}